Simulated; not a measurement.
{"conductor": "PtAl (B20)", "space_group": "P2_13 (198)", "shape": "a free-standing wire along [110]", "atoms_in_the_bare_cut's_repeat": "Al4Pt4", "nominal_diameter_nm_at_r²SCAN's_lattice": 0.46, "series": ["The wires of PtAl (B20) along [110]"], "about": "The ballistic conductance counts the channels that are open along the current, with the atoms at rest. It's the most that this perfect periodic structure could pass, with ideal contacts, and isn't a resistivity: a real line conducts far less once it's longer than a mean free path, and roughness can scatter its surface's states most.", "method": "Plane-wave PAW DFT in VASP, in r²SCAN, PBEsol, RPBE and PBEsol+SOC, at 450 eV, with the datasets Al and Pt, about 11 Å of vacuum and no dipole correction. The structure is r²SCAN's, and in PBEsol and RPBE it's scaled evenly to that method's own bulk volume, without being relaxed again. PBEsol+SOC adds spin–orbit coupling to PBEsol's converged potential, without further self-consistency. The self-consistent run, which gives the work function, has a Gaussian smearing of 0.06 eV, and k-points that span 60 Å or more. In its fixed potential we took the bands and their slopes at 52 k-points in r²SCAN, on a mesh that is 5 times as fine near the Fermi level. Our own script then continued each level linearly across its cell of that mesh, found the chemical potential at 300 K, and averaged the number of open channels over the electrons' energies. The bulk's values are calculated likewise, along the same direction. The nominal diameter and cross-section are those of a cylinder that holds the conductor's atoms at the bulk's mean volume for an atom. The excess energy is at 0 K, over as much of the bulk crystal as its atoms make. 1 fΩ m² is 10⁻¹⁵ Ω m², and one quantum is 77.5 µS.", "structure_found_by": "Of the round cuts of about this diameter through the crystal, we took the one that breaks the fewest bonds for its girth and keeps near the formula, by a count of bonds and not by DFT. It keeps r²SCAN's bulk lattice along its axis, in the shortest repeat. PBEsol relaxed all its atoms, both as cut and from a shaken start with no symmetry. The shaken one ended no lower, to within 5 meV, so r²SCAN then relaxed the other. Longer repeats and other packings weren't searched, so it needn't be the lowest form, and a real wire might reconstruct or break up. r²SCAN's relaxation has 0.1 eV of smearing, and k-points that span 40 Å or more. With those it also tried a start with parallel moments and one with mixed signs. No moment of 0.1 μB stayed that lowers the cell by 3 meV, so the final runs start with no spin. r²SCAN was also searched again with its final run's settings, from parallel and mixed moments, and the lowest settled state is taken if it's over 3 meV lower, in that method alone and with no further relaxation.", "tests": "Our sums gave free electrons' exact conductance within 1% in one, two and three dimensions, but they can miscount at a node or a small gap, usually upwards, unless the mesh there is very fine. Several metals' bulk conductances are within about 1% of those that a second code, our DFT code, gave by another method, and CoSi's and CuAl2's within 3%. A finer mesh moved most tested bulks' by at most about 1%. In six wires, of Cu, Ru, Mo, NiAl, CoSi and NbAs, a cutoff of 600 eV, 5 Å more vacuum or denser k-points in the self-consistent run moved r²SCAN's conductance by at most 1.3%, its excess energy by 0.2% and its work function by 0.09 eV (2%). Two other settings matter more. ", "lab_check": "The conductance hasn't been checked against measurements. The work functions missed our check, on 24 clean faces of ten elements, in films of 1.5 nm or more, against Derry, Kern and Worth's recommended values (as arXiv:1902.07811 quotes them). On average r²SCAN's were 0.28 eV (5.9%) off, PBEsol's 0.20 eV (4.2%) and RPBE's 0.41 eV (8.7%), mostly too low, where our mark was 5%. Their changes between faces were 38 to 43% off, against a mark of 35%, though about 89% had the right sign.", "doubts": ["Some of these results are doubtful; see the notes after them."], "results": {"r²SCAN": {"ballistic_conductance_along": {"[110]": {"in_quanta_of_2e2_over_h": 0.0071, "per_area_of_the_cross_section_per_fOhm_m2": 0.0033, "the_bulk's_per_fOhm_m2": 0.196, "over_the_bulk's": 0.0167, "quanta_with_the_chemical_potential_shifted_by_eV": {"-0.2": 2.1, "-0.1": 0.141, "+0.1": 0.176, "+0.2": 1.64}, "conductivity_over_the_bulk's_if_all_states_had_one_lifetime": 0.0083}}, "gap_eV": 0.34, "density_of_states_at_the_chemical_potential_per_eV_and_atom_of_the_conductor": 0.0042, "the_bulk's_density_of_states": 0.136, "work_function_eV": 4.53, "excess_energy_eV_per_atom": 1.588, "excess_energy_per_nominal_surface_J_m2": 2.03}, "PBEsol": {"lengths_scaled_by": 0.9981, "ballistic_conductance_along": {"[110]": {"in_quanta_of_2e2_over_h": 0.0227, "per_area_of_the_cross_section_per_fOhm_m2": 0.0105, "the_bulk's_per_fOhm_m2": 0.203, "over_the_bulk's": 0.0518, "quanta_with_the_chemical_potential_shifted_by_eV": {"-0.2": 2.63, "-0.1": 0.413, "+0.1": 0.468, "+0.2": 1.87}, "conductivity_over_the_bulk's_if_all_states_had_one_lifetime": 0.0283}}, "gap_eV": 0.28, "density_of_states_at_the_chemical_potential_per_eV_and_atom_of_the_conductor": 0.0126, "the_bulk's_density_of_states": 0.149, "work_function_eV": 4.55, "excess_energy_eV_per_atom": 1.673, "excess_energy_per_nominal_surface_J_m2": 2.15}, "RPBE": {"lengths_scaled_by": 1.0133, "ballistic_conductance_along": {"[110]": {"in_quanta_of_2e2_over_h": 0.0175, "per_area_of_the_cross_section_per_fOhm_m2": 0.0078, "the_bulk's_per_fOhm_m2": 0.226, "over_the_bulk's": 0.0347, "quanta_with_the_chemical_potential_shifted_by_eV": {"-0.2": 2.52, "-0.1": 0.331, "+0.1": 0.378, "+0.2": 1.82}, "conductivity_over_the_bulk's_if_all_states_had_one_lifetime": 0.0184}}, "gap_eV": 0.29, "density_of_states_at_the_chemical_potential_per_eV_and_atom_of_the_conductor": 0.0106, "the_bulk's_density_of_states": 0.185, "work_function_eV": 4.42, "excess_energy_eV_per_atom": 1.284, "excess_energy_per_nominal_surface_J_m2": 1.6}, "PBEsol+SOC": {"lengths_scaled_by": 0.9981, "ballistic_conductance_along": {"[110]": {"in_quanta_of_2e2_over_h": 0.103, "per_area_of_the_cross_section_per_fOhm_m2": 0.0475, "the_bulk's_per_fOhm_m2": 0.199, "over_the_bulk's": 0.238, "quanta_with_the_chemical_potential_shifted_by_eV": {"-0.2": 2.69, "-0.1": 1.15, "+0.1": 0.742, "+0.2": 1.18}, "conductivity_over_the_bulk's_if_all_states_had_one_lifetime": 0.143}}, "gap_eV": 0.16, "density_of_states_at_the_chemical_potential_per_eV_and_atom_of_the_conductor": 0.06, "the_bulk's_density_of_states": 0.167}}, "agreement_on_the_conductance_per_area": {"[110]": {"range_across_methods_as_percent_of_their_mean": 256, "it_is": "below the bulk's in every method"}}, "inside_the_wire": {"about": "In r²SCAN.", "a_bond_joins_atoms_of_the_ideal_cut_within_A": 3.12, "percent_of_the_bulk's_bonds_lost": 58, "mean_change_in_a_bond's_length_percent": -3.7, "widest_distance_across_between_nuclei_A": 3.2, "percent_of_atoms_that_lost_a_bond": 100}, "structure_in_r²SCAN": {"repeat_A": [[6.8977, 0.0, 0.0]], "currents'_directions": {"[110]": [1.0, 0.0, 0.0]}, "atoms_A": [["Pt", 3.25, 3.302, 8.175], ["Pt", 1.26, 2.849, 6.208], ["Al", 5.472, 3.87, 7.668], ["Pt", 4.996, 4.023, 5.279], ["Al", 3.55, 2.202, 6.015], ["Al", 0.238, 5.107, 5.715], ["Al", 2.874, 4.741, 6.276], ["Pt", 0.776, 4.707, 8.012]]}, "notes_on_the_results": {"doubts": ["An atom moved by 1.0 Å from the ideal cut, so this has partly rebuilt itself, and may no longer have the named faces or the crystal's packing.", "In r²SCAN, PBEsol, RPBE and PBEsol+SOC it has a gap, so only thermal carriers conduct, and their number is very unsure, as these functionals usually underestimate gaps. The work function is then counted from within that gap."]}, "run_times": ["r²SCAN relaxation of a bulk crystal, in VASP, 2 runs (8 atoms): 48 to 188 s each on 16 vCPUs (AMD EPYC).", "r²SCAN bands of a bulk crystal, in VASP (8 atoms): 1,477 s on 32 vCPUs (AMD EPYC).", "PBEsol relaxation of a bulk crystal, in VASP, 2 runs (8 atoms): 23 to 57 s each on 16 vCPUs (AMD EPYC, Intel Xeon).", "PBEsol bands of a bulk crystal, in VASP (8 atoms): 867 s on 32 vCPUs (Intel Xeon).", "RPBE relaxation of a bulk crystal, in VASP, 2 runs (8 atoms): 16 to 48 s each on 16 vCPUs (Intel Xeon).", "RPBE bands of a bulk crystal, in VASP (8 atoms): 452 s on 32 vCPUs (AMD EPYC).", "PBEsol bands with spin–orbit coupling of a bulk crystal, in VASP (8 atoms): 1,218 s on 32 vCPUs (Intel Xeon).", "PBEsol relaxation of a wire, in VASP, which ended unfinished, 2 runs (8 atoms): 274 to 395 s each on 16 vCPUs (Intel Xeon).", "PBEsol relaxation of a wire, in VASP, 2 runs (8 atoms): 35 to 58 s each on 16 vCPUs (AMD EPYC, Intel Xeon).", "r²SCAN relaxation of a wire, in VASP (8 atoms): 349 s on 16 vCPUs (AMD EPYC).", "r²SCAN single point of a wire, in VASP, 4 runs (8 atoms): 171 to 362 s each on 16 vCPUs (AMD EPYC).", "r²SCAN bands of a wire, in VASP (8 atoms): 515 s on 16 vCPUs (AMD EPYC).", "r²SCAN single point of a bulk crystal, in VASP (8 atoms): 697 s on 16 vCPUs (AMD EPYC).", "PBEsol bands of a wire, in VASP (8 atoms): 361 s on 16 vCPUs (AMD EPYC).", "PBEsol single point of a bulk crystal, in VASP (8 atoms): 498 s on 16 vCPUs (Intel Xeon).", "RPBE bands of a wire, in VASP (8 atoms): 266 s on 16 vCPUs (AMD EPYC).", "RPBE single point of a bulk crystal, in VASP (8 atoms): 300 s on 16 vCPUs (AMD EPYC).", "PBEsol bands with spin–orbit coupling of a wire, in VASP (8 atoms): 606 s on 16 vCPUs (AMD EPYC)."]}